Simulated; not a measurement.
{"formula": "Y5Ir4Cu", "space_group": "P4/mmm", "property": "magnetic moments under pressure", "method": {"name": "r²SCAN, from cells of slightly less and more volume with the shape and atoms relaxed, at 0 K", "program": "dft", "known_error": "In our tests of r²SCAN on three strongly magnetic metals, the net moment's fall with pressure was within 12% of the measured one in two of them, but three times too small in YFe₂, and in 29 crystals whose d ln m/d ln V was 1 or more, another meta-GGA found no magnetic order in half, and typically differed by a factor of two in the rest."}, "notes": ["The values leave out spin–orbit coupling."], "caution": "The crystal's structure or ground state is in some doubt; see the notes after the results.", "values": {"log_moment_slope_with_log_volume": 16.6, "hydrostatic_bulk_modulus_GPa": 114}, "structure": {"cell": {"a": 3.399, "c": 17.459}, "sites": [["Y", "1a", 0, 0, 0], ["Y", "2g", 0, 0, 0.1978], ["Y", "2g", 0, 0, 0.3949], ["Ir", "2h", 0.5, 0.5, 0.0993], ["Ir", "2h", 0.5, 0.5, 0.2989], ["Cu", "1d", 0.5, 0.5, 0.5]], "relaxed_in": "r²SCAN", "starting_structure": "a calculated one from the Alexandria database"}, "ground_state": {"method": "r²SCAN", "program": "dft", "energy_above_hull_meV_per_atom": 30, "magnetic_order": "antiferromagnetic", "kind_of_order_is_decided_in_this_method": false}, "notes_on_the_results": {"notes": ["With 2% less and more volume (steps of 0.02 in ln V), and the shape and atoms relaxed, in the same magnetic order, the pressure changes by +2.37 and −2.21 GPa, which is a bulk modulus of 114 GPa. Each 1% of volume changes a by 0.40% and c by 0.21%.", "The integral of the spin density's size, which is 0.09 μB per atom, changes by −37.79% when squeezed and by +28.49% when stretched, so d ln m/d ln V is 16.57.", "The remaining notes are on the crystal's structure and ground state.", "The magnetic order is undecided, since the lowest states are too close to rank with confidence. DFT often gives a metal weak moments that the real one lacks, so this one's may not be real."]}, "run_times": {"this_property": ["r²SCAN relaxation in a fixed cell, 7 runs (10 atoms, 400 k-points, spin-polarised): from 41 s (2 steps) to 1.8 min (4 steps) on 16 vCPUs (Intel Xeon), summing to 8.6 min."]}}